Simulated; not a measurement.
{"material": "amorphous C₇₀H₃₀ at 2.062 g/cm³", "nominal_atomic_percent": {"C": 70.0, "H": 30.0}, "how_its_cells_were_made": "Learned potentials (NEPs) cooled 6 melts of about 127 atoms (starting temperature 4000 K) at 35 K/ps, at the stated density. Of several coolings of each, the amorphous one of lowest energy was annealed by the learned potential PET-MAD. The amorphous ones were 2 from NEP89. VASP, in r²SCAN+rVV10 without spin, then relaxed each glass's atoms at 0 K. Springs hindered gas molecules from forming while it was hot. The density is an input. So fast a quench leaves far more dangling bonds than a real film has, and the composition may really crystallise or unmix.", "cell": "Number 1 of 2. One cell's values scatter about the glass's.", "atoms_in_the_cell": {"C": 89, "H": 38}, "structure": {"method": "A learned potential's quench, last relaxed in r²SCAN+rVV10 by our DFT code.", "cubic_cell_side_angstrom": 9.625, "positions_angstrom": {"C": [[6.35, 7.46, 1.4], [3.09, 8.24, 0.54], [4.37, 8.6, 9.55], [0.36, 5.39, 8.77], [5.24, 0.95, 8.37], [6.19, 7.84, 5.27], [6.67, 9.25, 9.62], [7.71, 9.59, 4.52], [2.95, 9.22, 3.93], [8.71, 3.35, 2.06], [4.44, 7.44, 3.58], [6.16, 3.8, 2.06], [8.71, 6.44, 3.14], [3.18, 0.11, 7.53], [8.2, 8.4, 6.59], [5.93, 3.64, 5.8], [4.92, 7.1, 4.95], [6.5, 0.73, 8.85], [2.01, 0.5, 3.46], [2.58, 2.46, 8.37], [6.44, 9.03, 4.49], [7.01, 1.8, 3.04], [1.19, 8.15, 7.17], [1.46, 6.34, 3.31], [0.49, 7.83, 1.66], [1.99, 6.81, 7.5], [1.42, 4.5, 9.27], [7.31, 3.06, 2.52], [5.79, 5.86, 7.92], [0.19, 2.59, 2.79], [7.75, 7.87, 1.41], [2.93, 7.52, 1.72], [3.74, 2.27, 4.76], [3.56, 1.17, 1.69], [0.64, 8.71, 0.54], [3.22, 1.78, 7.17], [4.32, 6.13, 7.74], [8.84, 7.39, 2.12], [2.23, 1.28, 2.28], [6.98, 6.24, 7.09], [8.79, 4.63, 8.25], [3.81, 2.79, 3.53], [9.13, 9.42, 0.1], [5.58, 4.93, 2.53], [2.89, 2.56, 5.91], [4.29, 3.6, 0.43], [2.05, 3.65, 5.87], [1.92, 8.81, 9.5], [0.73, 0.51, 4.02], [7.64, 1.63, 8.63], [1.95, 9.13, 8.12], [4.3, 5.41, 2.08], [8.19, 5.63, 7.28], [1.24, 4.22, 6.96], [1.62, 7.29, 2.28], [7.37, 2.37, 7.34], [1.35, 2.24, 1.92], [9.38, 1.36, 3.49], [4.8, 2.18, 7.72], [4.28, 9.6, 8.55], [3.63, 4.68, 0.98], [1.43, 3.44, 8.24], [0.97, 5.7, 7.33], [7.93, 8.92, 0.54], [2.32, 5.04, 0.49], [5.66, 8.41, 0.45], [3.4, 6.75, 6.97], [3.93, 6.72, 2.5], [3.94, 3.17, 8.67], [3.75, 9.08, 6.28], [8.66, 2.73, 6.62], [5.25, 2.9, 1.31], [3.78, 7.65, 5.88], [9.37, 6.32, 6.71], [8.06, 1.03, 3.65], [9.61, 3.54, 7.5], [0.38, 9.26, 5.09], [5.46, 0.01, 3.64], [9.34, 7.71, 7.32], [9.05, 0.95, 8.76], [6.09, 2.72, 6.96], [8.67, 9.1, 5.4], [7.04, 7.44, 6.26], [4.25, 8.88, 3.49], [0.21, 5.89, 3.69], [4.58, 2.05, 2.44], [2.68, 8.56, 5.22], [5.7, 1.26, 3.07], [1.39, 8.6, 5.79]], "H": [[6.71, 4.39, 5.78], [9.09, 7.62, 8.36], [9.12, 1.82, 6.23], [5.88, 4.79, 8.16], [3.85, 5.75, 8.64], [7.73, 6.13, 3.46], [8.45, 3.35, 5.74], [0.14, 1.7, 9.1], [4.47, 1.51, 4.97], [4.97, 4.15, 5.83], [8.93, 4.41, 2.04], [3.14, 3.57, 3.19], [5.98, 3.11, 4.85], [7.61, 2.38, 9.43], [3.86, 4.07, 8.05], [7.72, 9.15, 7.24], [6.24, 6.41, 1.13], [6.09, 5.53, 3.27], [0.13, 5.08, 4.41], [5.01, 6.04, 5.16], [8.1, 4.24, 9.0], [2.15, 6.84, 8.57], [0.58, 3.24, 3.59], [3.56, 1.46, 0.65], [9.39, 6.43, 5.63], [9.4, 0.66, 7.77], [1.57, 2.9, 1.1], [1.92, 5.93, 0.9], [2.32, 1.71, 9.12], [5.96, 7.53, 2.42], [3.92, 0.15, 1.75], [0.17, 6.26, 9.38], [8.76, 3.04, 1.01], [5.82, 2.18, 0.74], [2.07, 4.21, 4.94], [2.33, 5.9, 3.77], [4.53, 0.05, 5.83], [5.98, 6.34, 8.89]]}}, "density": {"method": "It's an input.", "g_per_cm3": 2.06}, "pressure": {"method": "The static pressure at that density, in r²SCAN+rVV10 by our DFT code.", "known_error": "It was within 1.5 GPa of VASP's in 19 films. It depends on the quench, and isn't a prediction of a deposited film's stress.", "gpa": 5.6}, "thermal_conductivity": {"method": "Calculated by the harmonic theory of Allen and Feldman, in r²SCAN+rVV10 without spin, by our plane-wave PAW DFT code. That relaxed the cell's atoms again at its volume, to 0.003 eV/Å, and found its force constants by perturbation theory, at 500 eV and the k-point (¼, ¼, ¼). They were interpolated to 4×4×4 wavevectors. The long-ranged forces of the Born charges are left out in this cell, where the filled and empty levels at that k-point, which may be a defect's, lie within 0.5 eV, and the levels there are smeared by 0.05 eV. A mode's diffusivity sums its couplings to the others by the heat flux, and we gave that sum's delta function a Gaussian's standard deviation of 2.7 meV, which is four spacings of the lower half of the modes. The modes have Bose–Einstein statistics, and the structure is frozen at every temperature. Anharmonicity, the long free paths of sound waves, any electrons' heat and a film's interfaces are left out.", "known_error": "It failed its check, and can read far too low. For 17 films of silicon nitride, silicon and carbon at room temperature, it gave a median 0.7 of the measured value, and 0.4 to 1.0 for eight in ten. It told them apart no better than one constant does. Hydrogenated silicon came out at a third of the measured value, and a bulk diamond-like carbon at under a tenth. Three carbon films read 0.8 to 1.5 at room temperature, and 0.4 to 0.9 at 100 K.", "cautions": ["Some of these results are doubtful; see the notes after them."], "at_300_k_w_per_m_k": 1.34, "along_x_y_and_z_at_300_k_w_per_m_k": [2.17, 1.01, 0.853], "by_temperature_w_per_m_k": {"100 K": 0.397, "150 K": 0.669, "200 K": 0.925, "250 K": 1.15, "300 K": 1.34, "400 K": 1.64, "500 K": 1.84, "600 K": 1.97}, "notes_on_the_results": {"cautions": ["In this cell, halving or doubling the Gaussian changes the value at 100 K by 14%."]}}, "notes_on_the_results": {"remarks": ["4 of the 6 melts ended with crystallites or stacked layers, and are left out."]}, "run_times": ["r²SCAN+rVV10 relaxation, perturbation theory and Allen–Feldman sums in our DFT code (127 atoms): 464 s on 16 vCPUs (AMD EPYC)."]}